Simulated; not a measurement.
{"formula": "NaGeSbO5", "space_group": "C2/c", "property": "electronic permittivity and Born charges", "method": {"name": "HSE06 perturbation theory, with the ions held, on the structure from r²SCAN", "program": "dft", "known_error": "In our tests of HSE06 on 19 crystals without moments, the electronic permittivity was typically 2% from the measured one, and at worst 35% too low."}, "notes": ["The indices and the reflectance, at normal incidence, hold well below the gap and above the vibrations, and the polarisability is by Clausius and Mossotti's relation. A single permittivity is a mean over directions, and the single index and the reflectance follow from the mean electronic permittivity. The principal indices are listed lowest first, and the birefringence is their spread.", "Tensors have x along a and y in the plane of a and b, and a Born tensor is that of the atom at its site's listed position, with a row for each direction of the field. An element's sites are numbered in the structure's order.", "The structure's stability wasn't tested in HSE06.", "The values leave out spin–orbit coupling.", "The remaining notes are on the crystal's structure and ground state.", "The gap in r²SCAN is typically 20 to 30% too narrow, by our tests."], "caution": "Some of these results are doubtful; see the notes after them.", "structure": {"cell": {"a": 6.742, "b": 8.904, "c": 7.248, "beta": 114.75}, "sites": [["Na", "4e", 0, 0.3331, 0.25], ["Ge", "4e", 0, 0.686, 0.25], ["Sb", "4a", 0, 0, 0], ["O", "4e", 0, 0.0785, 0.25], ["O", "8f", 0.1097, 0.2023, 0.6161], ["O", "8f", 0.192, 0.4368, 0.9213]], "relaxed_in": "r²SCAN", "starting_structure": "a measured one from the Crystallography Open Database"}, "values": {"electronic_permittivity": 3.17, "refractive_index": 1.78, "principal_refractive_indices": [1.751, 1.784, 1.802], "birefringence": 0.05, "reflectance_below_the_gap": 0.079, "electronic_polarisability_Å3_per_formula_unit": 9.89, "electronic_permittivity_tensor": [[3.07, 0, 0.02], [0, 3.18, 0], [0.02, 0, 3.24]], "born_charges_e": [{"site": "Na", "mean": 1.15, "tensor": [[1.21, 0, 0.01], [0, 1.18, 0], [0, 0, 1.06]]}, {"site": "Ge", "mean": 3.4, "tensor": [[3.18, 0, 0.84], [0, 3.7, 0], [-0.15, 0, 3.32]]}, {"site": "Sb", "mean": 4.94, "tensor": [[4.73, 0.59, -0.55], [0.88, 4.74, -0.35], [0.34, 0.09, 5.34]]}, {"site": "O1", "mean": -1.94, "tensor": [[-1.59, 0, 0.76], [0, -1.47, 0], [0.63, 0, -2.76]]}, {"site": "O2", "mean": -1.84, "tensor": [[-1.49, 0.25, 0.18], [0.3, -2.31, -0.63], [0.24, -0.63, -1.73]]}, {"site": "O3", "mean": -1.93, "tensor": [[-2.28, -0.68, -0.71], [-0.65, -1.76, -0.42], [-0.65, -0.44, -1.75]]}]}, "ground_state": {"method": "r²SCAN", "program": "dft", "energy_above_hull_meV_per_atom": 0, "magnetic_order": "none"}, "notes_on_the_results": {"notes": ["Those differ slightly, which adds to the error of any difference between the runs, and can by itself fail a check.", "The field's k-mesh was a little too coarse. So HSE06's response is corrected by two thirds of the change that r²SCAN shows from that mesh to a converged one, since HSE06's electronic permittivity changed by about that share in our tests. Uncorrected, the mean electronic permittivity is 3.14.", "The remaining notes are on the crystal's structure and ground state.", "Learned potentials relaxed some other structures of this formula and put them higher, and DFT didn't calculate them, so one may still be lower."]}, "run_times": {"this_property": ["HSE06 single point (16 atoms, 16 k-points): 6 s on 16 vCPUs (AMD EPYC).", "HSE06 DFPT permittivity and Born charges with their ground state (16 atoms, 16 k-points): 4.7 min on 16 vCPUs (AMD EPYC).", "r²SCAN DFPT permittivity and Born charges with their ground state (16 atoms, 16 k-points): 20 s on 16 vCPUs (AMD EPYC).", "r²SCAN DFPT permittivity and Born charges with their ground state (16 atoms, 48 k-points, further k-points of its own for the field's response): 17 s on 16 vCPUs (AMD EPYC).", "Together these used 87 vCPU-minutes."]}}